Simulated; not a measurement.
{"molecule": "In(iPr)2", "what": "The cross section and rate for the ionisation of diisopropylindium by electrons, with its polarisability, in the gas", "formula": "C6H14In", "ligands": {"iPr": "isopropyl"}, "about": "Each species is calculated as one molecule in vacuum, in its lowest form found. Molecules are chosen to fill series, and some have never been made.", "series": ["The ions of M(iPr)2, in the gas", "The ions of InX2, in the gas", "The ions of InMe₂₋ₙ(iPr)ₙ, in the gas"], "method": {"structure": "The lowest form found of the neutral, a doublet, from starts that the learned potential OrbMol-v2 proposed. It was relaxed in ωB97X-D3(BJ), in PySCF.", "cross_section": "The binary-encounter-Bethe (BEB) model of Kim and Rudd (Phys. Rev. A 50, 3954), a formula with no fitted constant, on the binding and kinetic energies of Hartree–Fock orbitals from PySCF 2.15.1. Those are in def2-TZVP. The level with the largest share (100%) of the orbital that ωB97X-D3(BJ)'s ion lacks is moved to ωB97M-V's vertical ionisation energy, as is any that lies above that, and the others keep Hartree–Fock's energies, which are often too deep. The rates depend strongly on those levels, so they're rougher than the peak. It's the total over all the ions that a collision gives, but leaves out excitation followed by autoionisation. Orbitals of like energies are listed together. Atoms beyond Ne have that basis uncontracted, and SBKJC core potentials, after Huo and Kim (Chem. Phys. Lett. 319, 576). Ionisation from those cores is left out.", "on_G₀W₀'s_levels": "The same sum, on ωB97X-D3(BJ)'s orbitals in that basis, with their binding energies from PySCF's G₀W₀ (density-fitted, by analytic continuation), and with no level moved. Each estimates a band of the photoelectron spectrum, without spin–orbit coupling, though beyond about 20 eV a real band often breaks up into satellites. Levels that DFT puts deeper than 40 eV only keep DFT's energies, and are marked so. A level's make-up is Löwdin's, in the free atoms' orbitals. Each spin has levels of its own, which only roughly stand for the ion's multiplets.", "dipole_and_polarisability": "ωB97M-V without its VV10 term, in PySCF, with all electrons in x2c-TZVPPall and diffuse functions. The polarisability is the electronic part alone, from the dipole in small static fields."}, "checks_against_measurements": ["On 13 measured peak cross sections of main-group molecules (etchants, CO2 and halides of Si, Ga, Ge and Sn), BEB on Hartree–Fock's levels is off by a mean of 1.54 Å² (20.6%), and it misses the limits that were set beforehand (20% in values, 50% in their differences, and 85% of those with the right sign). Its mean signed error is -9.8%, and its largest is 3.71 Å². Its differences between related molecules are 38% off, and 10 of the 11 that are clearly not zero have the right sign. On those 13, BEB on G₀W₀'s levels is off by 22.7%, and misses the limits too. On 7 more (alcohols, oxides of nitrogen and C2H2), which are too few to judge, the two are off by 12.5% and 20.6%, or 16.1% and 19.5% with a rough value for SiMe4.", "The rates, and the cross sections away from the peak, aren't checked.", "On 240 measured photoelectron bands up to 20 eV, of 50 small closed-shell molecules with no metal (matched in order), G₀W₀ is off by a mean of 0.24 eV (1.6%) and at most 1.0 eV, which passes the limit of 3% that was set beforehand. On 58 measured first bands of closed shells, many with heavy atoms, G₀W₀ is off by a mean of 0.15 eV (1.3%) and at most 0.5 eV, which passes the limit of 3% that was set beforehand. Radicals' aren't checked.", "On 16 measured polarisabilities (of hydrides, halides, three metallocenes and OsO4), ωB97M-V is off by a mean of 0.31 Å³ (3.6%), which passes the limit of 6% that was set beforehand, as do its trends. It had no case like this one, so this counts as unchecked."], "vertical_ionisation_energy_eV": {"ωB97M-V": 6.43, "PBE0-D3(BJ)": 6.34, "r²SCAN-D4": 6.35, "B2GP-PLYP-D3(BJ)": 6.31, "CCSD(T)": 6.34}, "Hartree–Fock_orbitals_[binding_eV,kinetic_eV,electrons]": [[7.0, 22.6, 1, "moved to the ionisation energy"], [8.0, 31.5, 1], [9.1, 33.5, 1], [11.1, 26.2, 1], [12.1, 24.7, 1], [12.7, 30.9, 3], [12.9, 32.5, 5], [14.4, 26.8, 4], [14.9, 27.7, 4], [15.7, 25.0, 2], [16.2, 24.8, 4], [16.8, 22.6, 2], [20.9, 34.6, 4], [25.1, 35.7, 4], [27.1, 112.7, 5], [27.2, 121.0, 5], [28.4, 42.7, 2], [28.4, 48.1, 2], [96.7, 89.6, 6], [144.0, 59.7, 2], [305.1, 436.0, 12]], "BEB_cross_section_Å²": {"8 eV": 0.38, "10 eV": 1.13, "12 eV": 1.91, "15 eV": 3.79, "20 eV": 8.29, "30 eV": 14.7, "50 eV": 20.1, "70 eV": 21.1, "100 eV": 20.4, "200 eV": 16.2, "500 eV": 9.57, "1000 eV": 5.83}, "its_peak": {"eV": 72, "Å²": 21.1}, "BEB_rate_coefficient_for_Maxwellian_electrons_m³_per_s": {"kT = 2 eV": {"value": 1.3e-15, "with_the_methods'_highest_and_lowest_ionisation_energies": [1.3e-15, 1.4e-15]}, "kT = 3 eV": {"value": 6.9e-15, "with_the_methods'_highest_and_lowest_ionisation_energies": [6.9e-15, 7.1e-15]}, "kT = 5 eV": {"value": 3.4e-14, "with_the_methods'_highest_and_lowest_ionisation_energies": [3.4e-14, 3.5e-14]}, "kT = 10 eV": {"value": 1.6e-13, "with_the_methods'_highest_and_lowest_ionisation_energies": [1.6e-13, 1.6e-13]}}, "on_G₀W₀'s_levels": {"G₀W₀_levels_[binding_eV,kinetic_eV,electrons,make-up]": [[6.6, 25.2, 1, "42% In 5p, 25% C 2p"], [7.8, 32.9, 1, "64% C 2p"], [8.4, 34.4, 1, "66% C 2p"], [10.8, 26.5, 1, "41% In 5s, 39% C 2p"], [11.5, 25.7, 1, "37% In 5s, 36% C 2p"], [11.9, 32.4, 6, "66% C 2p, 31% H 1s"], [12.1, 33.0, 2, "69% C 2p, 27% H 1s"], [13.5, 27.4, 4, "59% C 2p, 38% H 1s"], [13.9, 28.6, 4, "68% C 2p, 28% H 1s"], [14.6, 25.7, 2, "66% C 2p, 29% H 1s"], [15.0, 25.5, 4, "67% C 2p, 27% H 1s"], [15.5, 22.6, 2, "67% C 2p, 23% H 1s"], [18.6, 35.9, 4, "32% C 2s, 32% H 1s"], [22.1, 38.2, 4, "48% C 2s, 34% H 1s"], [23.4, 115.9, 6, "94% In 4d"], [23.7, 118.3, 4, "97% In 4d"], [24.5, 40.2, 4, "59% C 2s, 22% H 1s"], [84.4, 89.9, 6, "100% In 4p", "DFT's"], [127.5, 60.5, 2, "99% In 4s", "DFT's"], [279.3, 435.5, 12, "99% C 1s", "DFT's"]], "BEB_cross_section_Å²": {"8 eV": 0.325, "10 eV": 1.12, "12 eV": 1.97, "15 eV": 4.55, "20 eV": 9.78, "30 eV": 17.1, "50 eV": 22.7, "70 eV": 23.7, "100 eV": 22.8, "200 eV": 17.9, "500 eV": 10.5, "1000 eV": 6.41}, "its_peak": {"eV": 70, "Å²": 23.7}, "BEB_rate_coefficient_for_Maxwellian_electrons_m³_per_s": {"kT = 2 eV": 1.4e-15, "kT = 3 eV": 7.6e-15, "kT = 5 eV": 3.9e-14, "kT = 10 eV": 1.8e-13}, "agreement": "Its first level, at 6.59 eV, is 3% above ωB97M-V's vertical ionisation energy. Its peak is 12% above that on Hartree–Fock's levels, and its rate at kT = 3 eV is 11% above theirs."}, "in_ωB97M-V": {"dipole_moment_D": 0.11, "mean_polarisability_Å³": 19.5}, "atoms_in_ωB97X-D3(BJ)_Å": "In 0.000 0.000 0.000; C 1.651 2.600 0.315; C 1.860 1.097 0.532; C 2.260 0.781 1.977; H 0.835 2.996 0.944; H 2.561 3.174 0.575; H 1.405 2.839 -0.734; H 2.655 0.746 -0.147; H 2.439 -0.296 2.137; H 3.188 1.311 2.263; H 1.481 1.093 2.694; C -1.778 1.454 2.085; C -1.615 0.036 1.530; C -1.298 -0.976 2.636; H -0.857 1.809 2.577; H -2.033 2.186 1.299; H -2.583 1.499 2.844; H -2.549 -0.265 1.028; H -1.222 -2.006 2.249; H -0.346 -0.743 3.146; H -2.084 -0.979 3.415", "run_times": ["ωB97X-D3(BJ) relaxations of a neutral species, with its vibrations, and its single points in four functionals and with spin–orbit coupling, and its ions at that structure, its Hartree–Fock orbitals and its dipole in small fields, in PySCF (21 atoms): 1,086 s on 8 vCPUs (AMD EPYC).", "ωB97X-D3(BJ) single points of a neutral and its cation, with the neutral's Hartree–Fock orbitals and G0W0 levels, in PySCF (21 atoms): 251 s on 8 vCPUs (AMD EPYC)."]}